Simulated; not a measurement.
{"material": "amorphous Si₉₂Mg₈ oxide", "nominal_atomic_percent": {"Mg": 2.74, "O": 65.75, "Si": 31.51}, "how_its_cells_were_made": "The learned potential PET-MAD-S 1.6 cooled 6 melts of about 100 atoms (starting temperature 4200 to 4500 K) at 92 to 99 K/ps, with its pressure corrected to DFT's, to 45% of their starting temperature, and then to 300 K in a few ps. VASP, in r²SCAN+rVV10 without spin, then relaxed each glass's atoms and volume at 0 K. Springs kept the hot anions from pairing. So fast a quench leaves more disorder than a real glass has, and the composition may really crystallise or unmix.", "cell": "Number 3 of 6. One cell's values scatter about the glass's.", "atoms_in_the_cell": {"Mg": 2, "O": 66, "Si": 32}, "structure": {"method": "A learned potential's quench, last relaxed in r²SCAN+rVV10 by our DFT code.", "cubic_cell_side_angstrom": 11.553, "positions_angstrom": {"Mg": [[3.71, 3.6, 6.1], [7.38, 4.73, 1.77]], "O": [[8.97, 10.77, 10.24], [6.56, 2.86, 0.67], [5.92, 5.52, 0.8], [4.22, 8.67, 4.46], [4.2, 2.94, 10.93], [4.44, 0.14, 8.36], [4.56, 9.05, 8.78], [7.9, 3.04, 9.9], [2.69, 4.8, 9.78], [1.58, 11.53, 0.85], [1.6, 8.39, 5.02], [10.95, 6.82, 4.92], [8.72, 10.23, 6.3], [3.7, 2.78, 8.34], [6.74, 5.24, 3.52], [1.39, 6.83, 11.16], [3.36, 10.84, 2.6], [4.65, 1.05, 1.1], [11.33, 2.08, 1.46], [10.6, 10.73, 8.18], [2.8, 6.34, 3.92], [5.1, 0.96, 3.76], [10.94, 9.28, 3.9], [4.05, 10.05, 0.27], [9.23, 4.05, 1.52], [0.09, 0.12, 3.04], [9.92, 4.36, 5.3], [5.63, 8.13, 1.4], [8.46, 3.16, 7.22], [3.08, 3.41, 4.41], [0.58, 5.02, 6.53], [6.04, 7.57, 5.94], [4.7, 1.75, 6.23], [4.89, 7.25, 10.65], [6.84, 9.66, 4.51], [0.56, 4.78, 3.9], [9.01, 1.76, 0.35], [6.67, 9.76, 11.22], [9.79, 5.34, 7.7], [5.15, 6.47, 8.19], [6.88, 0.76, 10.71], [8.74, 1.0, 8.43], [6.46, 3.03, 4.9], [2.77, 7.26, 9.02], [11.48, 3.38, 8.46], [10.99, 11.29, 5.57], [10.87, 3.47, 10.98], [5.92, 10.63, 2.06], [2.21, 4.42, 2.08], [11.02, 8.84, 6.5], [1.88, 8.98, 1.18], [5.29, 10.07, 6.5], [1.0, 6.77, 2.15], [9.04, 11.12, 3.84], [1.7, 2.41, 10.12], [2.16, 1.84, 2.53], [4.42, 3.31, 2.12], [5.14, 5.03, 5.89], [6.75, 10.52, 8.74], [3.49, 7.0, 6.29], [3.46, 6.78, 1.18], [7.09, 0.57, 5.43], [7.59, 5.25, 6.05], [6.29, 2.06, 8.18], [11.0, 1.1, 9.84], [0.45, 5.95, 8.98]], "Si": [[7.86, 2.34, 8.44], [2.96, 3.21, 2.86], [4.75, 0.12, 2.43], [5.56, 9.62, 0.83], [5.6, 9.0, 5.3], [1.98, 7.37, 1.0], [6.54, 4.67, 4.94], [1.82, 6.2, 9.76], [11.35, 4.92, 7.96], [10.1, 2.94, 0.8], [10.32, 10.28, 6.67], [1.65, 5.59, 3.03], [9.86, 0.13, 9.23], [5.88, 1.55, 5.04], [2.69, 10.37, 1.17], [7.34, 10.82, 10.23], [7.61, 2.11, 11.22], [4.8, 1.62, 7.87], [0.08, 2.58, 9.88], [7.92, 10.78, 4.99], [0.89, 1.03, 1.94], [4.93, 2.61, 0.79], [8.92, 4.55, 6.57], [5.03, 6.79, 0.66], [3.01, 7.63, 4.86], [11.26, 5.25, 5.15], [5.28, 10.3, 8.1], [5.0, 6.53, 6.6], [4.36, 7.51, 9.19], [11.54, 8.31, 5.06], [3.05, 3.24, 9.85], [10.67, 10.89, 4.01]]}}, "density": {"method": "The volume that VASP's r²SCAN+rVV10 gave after the learned potential's quench.", "known_error": "It was 4% from the measured density (root mean square) in 45 oxide glasses and dense films.", "caution": "Some of these results are doubtful; see the notes after them.", "g_per_cm3": 2.16, "notes_on_the_results": {"caution": ["In this cell, 9.6% of the volume lies over 2.2 Å from any atom, where another cell of this glass has 3%. Such holes can put the density, the conductivity and the dielectric constants far under a dense film's."]}}, "thermal_conductivity": {"method": "Calculated by the harmonic theory of Allen and Feldman, in r²SCAN+rVV10 without spin, by our plane-wave PAW DFT code. That relaxed the cell's atoms again at its volume, to 0.003 eV/Å, and found its force constants by perturbation theory, at 500 eV and Γ. They were interpolated to 4×4×4 wavevectors, with the long-ranged forces of the Born charges. A mode's diffusivity sums its couplings to the others by the heat flux, and we gave that sum's delta function a Gaussian's standard deviation of 1.5 meV, which is four spacings of the lower half of the modes. The modes have Bose–Einstein statistics, and the structure is frozen at every temperature. Anharmonicity, the long free paths of sound waves, any electrons' heat and a film's interfaces are left out.", "known_error": "It usually reads low, and it failed its check on films. For about 55 bulk oxide glasses at room temperature, it gave a median 0.8 of the measured value, and 0.65 to 1.1 for eight in ten. About a quarter of those were measured as diffusivities, which we multiplied by our own heat capacities. For 19 oxide and nitride films the median was 0.8 too, but that range was 0.5 to 1.6, and it predicted the changes between one laboratory's films no better than assuming none. In–Zn and In–Ga–Zn oxides read 0.45 to 0.75, and no oxide of Hf or Zr could be checked. Other temperatures are nearly unchecked, and the cold values can be much lower still, as Si₃N₄'s was at 100 K.", "at_300_k_w_per_m_k": 0.87, "along_x_y_and_z_at_300_k_w_per_m_k": [0.929, 0.862, 0.818], "by_temperature_w_per_m_k": {"100 K": 0.435, "150 K": 0.604, "200 K": 0.721, "250 K": 0.806, "300 K": 0.87, "400 K": 0.958, "500 K": 1.02, "600 K": 1.05}}, "dielectric_response": {"method": "Perturbation theory in r²SCAN+rVV10 by our DFT code, on a shifted 2×2×2 mesh, with the ions' part from the harmonic modes at Γ. One soft mode can dominate that part in a cell.", "known_error": "These weren't themselves checked against measurements. In 356 oxide cells both constants were a median 2% above those of a method in VASP, whose static constant erred by about 25% against measured oxides. That one was 1.6 to 1.8 times too high for five of nine films with much La or Zr, and only 0.4 to 0.6 of the four highest measured constants, those of Nb₂O₅, SrTa₂O₆, LaLuO₃ and a bismuth borate.", "electronic_dielectric_constant": 2.11, "static_dielectric_constant": 3.89, "mean_born_charges_e": {"Mg": 2.03, "O": -1.59, "Si": 3.15}}, "run_times": ["r²SCAN+rVV10 relaxation, perturbation theory with a field and Allen–Feldman sums in our DFT code (100 atoms): 542 s on 16 vCPUs (AMD EPYC)."]}